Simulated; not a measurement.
{"formula": "DyMnSn2", "space_group": "Pbam", "property": "magnetic ground state among collinear orders", "method": {"name": "r²SCAN", "program": "our DFT code", "known_error": "On metals of V to Ni other than oxides and halides in our tests, it told rightly whether a magnet has a net moment or is an antiferromagnet in 82 of 96, made strong magnets' net moments 14% too large on average, and gave moments to 13 of 22 that have no magnetic order. Its competing phases and elements may have used any of our builds. Put on one zero, their energies agreed within 0.13 meV per atom in nine of ten, but about one magnetic run in fifty ended in another state."}, "notes": ["The moments are spins alone, and a site's is that within a sphere whose radius is about 0.4 of its atom's shortest bond.", "A label such as Mn1 counts that element's sites, in the structure's order.", "The values with spin–orbit coupling rest on a further run, with no atom moved and the spins started along c. All the others leave it out. That run, and the one without it on the same k-points, are VASP's in r²SCAN, since our DFT code can't add it with our PAW files that hold 4f electrons in the core. VASP's hold them there too.", "Moments that are too large can reverse the polarisation's sign, as they do in iron.", "Dy is calculated as trivalent, with its 4f electrons held in the core, so their moment and levels are left out. Its PAW file is pslibrary's, regenerated with an added f projector that was set by agreement with VASP.", "In our tests r²SCAN made most magnetic metals' net moments too large, a few by over half. A weak moment can be several times too large, and even a large one may not be real.", "The ground state's values with spin–orbit coupling are our DFT code's without it, plus the changes that VASP finds in r²SCAN, since our DFT code can't add it with our PAW files that hold 4f electrons in the core."], "caution": "Some of these results are doubtful; see the notes after them.", "structure": {"cell": {"a": 10.626, "b": 11.675, "c": 8.892}, "sites": [["Dy", "4g", 0.1649, 0.1796, 0], ["Dy", "8i", 0.1706, 0.4519, 0.2475], ["Mn", "4e", 0, 0, 0.2437], ["Mn", "8i", 0.0839, 0.7531, 0.2483], ["Sn", "4g", 0.0404, 0.6187, 0], ["Sn", "4g", 0.1314, 0.8988, 0], ["Sn", "4h", 0.0354, 0.6206, 0.5], ["Sn", "4h", 0.1228, 0.9036, 0.5], ["Sn", "8i", 0.1688, 0.1805, 0.3397]], "relaxed_in": "r²SCAN", "starting_structure": "a calculated one from the Materials Project"}, "values": {"magnetic_order_without_4f_moments": "ferromagnetic", "kind_of_order_is_decided_in_this_method": true, "net_moment_without_4f_moments_μB_per_formula_unit": 3.74, "magnetisation_without_4f_moments_T": 0.47, "site_moments_without_4f_moments_μB": {"Mn1": 3.94, "Mn2": 3.9, "Sn1": -0.04, "Sn2": -0.09, "Sn3": -0.06, "Sn4": -0.1, "Sn5": -0.07}, "spin_polarisation_at_fermi_level_percent_without_4f_moments": -8, "with_spin_orbit": {"sizes_of_spin_moments_without_4f_moments_μB": {"Mn": 3.92}, "net_spin_moment_without_4f_moments_μB_per_formula_unit": 3.75}, "without_it_on_the_same_k_points": {"sizes_of_spin_moments_without_4f_moments_μB": {"Mn": 3.91}, "net_spin_moment_without_4f_moments_μB_per_formula_unit": 3.75}, "list_of_orders": [{"order": "parallel spins", "energy_meV_per_magnetic_atom": 0}, {"order": "spins opposed in none of the Mn1–Mn2 pairs at 3.02 Å, all of the Mn1–Mn1 pairs at 4.33 Å, none of the Mn2–Mn2 pairs at 4.48 Å and all at 5.31 Å", "energy_meV_per_magnetic_atom": 14.5}, {"order": "spins opposed in none of the Mn1–Mn2 pairs at 3.02 Å, all of the Mn1–Mn1 pairs at 4.33 Å, none of the Mn2–Mn2 pairs at 4.48 Å and none at 5.31 Å", "energy_meV_per_magnetic_atom": 17.9}, {"order": "spins opposed in all of the Mn1–Mn2 pairs at 3.02 Å, all of the Mn1–Mn1 pairs at 4.33 Å, all of the Mn2–Mn2 pairs at 4.48 Å and none at 5.31 Å", "energy_meV_per_magnetic_atom": 59}]}, "ground_state": {"method": "r²SCAN", "program": "our DFT code", "energy_above_hull_meV_per_atom": 0}, "notes_on_the_results": {"notes": ["By their coarse meshes of k-points, the list's energies can be several meV off.", "The polarisation is averaged over about 0.1 eV, and is negative since it favours the minority spin.", "This is the lowest state found from 23 collinear starts. The list's distances and energies, per Mn, are from rougher runs with fewer k-points, on the structure relaxed from parallel spins. With the two compared states relaxed and with the full k-points, the best other state lies 6.0 meV per Mn higher. The best other state turns over less often than the simplest orders do, as with two layers up and two down, or unevenly, as with one spin in four. Against parallel spins, the lowest of the simplest lies at +22 meV per Mn with the full k-points. The list leaves out further states, from +28 up."]}}